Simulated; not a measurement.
{"formula": "Ti8CoCu3", "space_group": "P4/mmm", "property": "magnetic ground state among collinear orders", "method": {"name": "r²SCAN", "program": "dft", "known_error": "On metals of V to Ni other than oxides and halides in our tests, it told rightly whether a magnet has a net moment or is an antiferromagnet in 82 of 96, made strong magnets' net moments 14% too large on average, and gave moments to 13 of 22 that have no magnetic order. Its competing phases and elements may have used any of our builds. Put on one zero, their energies agreed within 0.13 meV per atom in nine of ten, but about one magnetic run in fifty ended in another state."}, "notes": ["The moments are spins alone, and a site's is that within a sphere whose radius is about 0.4 of its atom's shortest bond.", "A label such as Ti1 counts that element's sites, in the structure's order.", "r²SCAN puts the magnetic metals Cr, Fe and Co too low in energy beside many of their compounds, so one that has been made can seem unstable, most of all where that element is among its competing phases.", "Plain r²SCAN's moments in the antiferromagnetic metals that we tested were about right where the measured ones are large, but 1 to 2 μB too high where those are about 2 μB or less. Plain r²SCAN also gives moments, small or large, to many metals that have no magnetic order."], "caution": "Some of these results are doubtful; see the notes after them.", "structure": {"cell": {"a": 2.947, "c": 20.743}, "sites": [["Ti", "2g", 0, 0, 0.1633], ["Ti", "2g", 0, 0, 0.3276], ["Ti", "2h", 0.5, 0.5, 0.0731], ["Ti", "2h", 0.5, 0.5, 0.4181], ["Co", "1a", 0, 0, 0], ["Cu", "1b", 0, 0, 0.5], ["Cu", "2h", 0.5, 0.5, 0.2455]], "relaxed_in": "r²SCAN", "starting_structure": "a calculated one, made by putting other elements into a structure from the Materials Project or the Crystallography Open Database and relaxing it with the learned potential PET-OMat"}, "values": {"magnetic_order": "antiferromagnetic", "kind_of_order_is_decided_in_this_method": false, "net_moment_μB_per_formula_unit": 0.0, "site_moments_μB": {"Ti1": [0.03, -0.03], "Ti3": [0.13, -0.13], "Co": [1.18, -1.18]}, "list_of_orders": [{"order": "the ground state's order (spins opposed in none of the Co–Co pairs at 2.95 Å, none at 4.17 Å and all at 20.74 Å)", "energy_meV_per_magnetic_atom": -0.3}, {"order": "parallel spins", "energy_meV_per_magnetic_atom": 0}, {"order": "spins opposed in 1/4 of the Co–Co pairs at 2.95 Å, half at 4.17 Å and all at 20.74 Å", "energy_meV_per_magnetic_atom": 39}, {"order": "spins opposed in half of the Co–Co pairs at 2.95 Å, all at 4.17 Å and all at 20.74 Å", "energy_meV_per_magnetic_atom": 42}, {"order": "spins opposed in all of the Co–Co pairs at 2.95 Å, none at 4.17 Å and all at 20.74 Å", "energy_meV_per_magnetic_atom": 97}]}, "ground_state": {"method": "r²SCAN", "program": "dft", "energy_above_hull_meV_per_atom": 6}, "notes_on_the_results": {"notes": ["By their coarse meshes of k-points, the list's energies can be several meV off.", "The magnetic order is undecided, since the lowest states are too close to rank with confidence. One of them has a net moment of 0.6 μB per formula unit, and the values are for another. Spins are parallel out to 20.63 Å, and opposed in all of the Co–Co pairs at 20.74 Å and in none at 20.84 Å. The spins form alternating (001) layers, 20.7 Å apart.", "This is the lowest state found from nine collinear starts. The list's distances and energies, per Co, are from rougher runs with fewer k-points, on the structure relaxed from parallel spins. With the full k-points, and relaxed only where that promised a gain, this state lies 1.2 meV per Co below parallel spins. Relaxing this order promised next to no gain, so its structure is the one to which the parallel start relaxed. The list leaves out further states, from +44 up."]}}